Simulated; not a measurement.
{"formula": "Cu4AgSn", "space_group": "F-43m", "property": "optical response and colour of a metal", "method": {"name": "r²SCAN", "program": "dft", "known_error": "In our tests on 21 metals, its reflectance near 633 nm missed the measured one by 4 percentage points in the median, but by 19 to 28 in copper, TiN and AuAl₂, and in an earlier test by 38 in VN."}, "notes": ["The spectrum is that of independent particles, without local fields or spin–orbit coupling. The free electrons' damping isn't calculated, but taken as 0.1 eV. The transitions between bands are smeared by 0.1 eV, and their lifetimes, which would smooth peaks and dips, are left out.", "A reflectance is a flat surface's at normal incidence, and the colour is that of its mirror reflection in daylight. They and ε are means over polarisations. The film is free-standing and has that mean ε, and the sunlight is AM1.5G. The sphere is far smaller than the wavelength, and a value for a range is a mean over photon energy. The dip is the lowest clear local minimum from 390 to 750 nm, and its place is only rough.", "r²SCAN puts the filled d bands of Cu too high, so any transitions from them begin too low, in a true metal by some tenths of an eV.", "The lowest plasmon is taken as the first energy at which ε₁ rises through zero with an ε₂ under 2, or under 5 if that zero is sharp. The strongest peak of energy loss can lie far higher. Over 8 eV ε₁ often grazes zero, so the plasmon can be many eV wide, and another zero could have counted. Its energy hasn't been tested against measurement.", "The remaining notes are on the crystal's structure and ground state.", "r²SCAN puts grey tin, the reference for Sn, about 0.1 eV per atom too far below white tin, the metal (against the real difference in Mehl et al., arXiv:2010.07168). So a metal's formation energy can be about 0.1 eV too high for each Sn atom, as our fit to measured intermetallics also finds, with a wide scatter. That changes its energy above the hull only where elemental Sn is a competing phase."], "structure": {"cell": {"a": 6.981}, "sites": [["Cu", "16e", 0.6253, 0.6253, 0.6253], ["Ag", "4a", 0, 0, 0], ["Sn", "4c", 0.25, 0.25, 0.25]], "relaxed_in": "r²SCAN", "starting_structure": "a calculated one from the Alexandria database"}, "values": {"unscreened_plasma_energy_of_free_electrons_eV": 6.75, "lowest_plasmon_eV": 12.5, "interband_onset_eV": null, "reflectance_percent": {"450 nm": 62, "550 nm": 64, "633 nm": 70, "650 nm": 68}, "permittivity_at_633_nm": {"ε1": -15, "ε2": 22}, "dip_in_reflectance": {"wavelength_nm": 730, "reflectance_percent": 59}, "interband_ε2": {"0.5 eV": 125, "0.75 eV": 44, "1 eV": 21, "1.25 eV": 12, "1.5 eV": 15, "2 eV": 19, "3 eV": 11, "5 eV": 5.3}, "plasmonic_quality_−ε1/ε2_at_633_nm": 0.66, "colour_CIELAB": {"L*": 84, "a*": 3, "b*": 3, "C*": 4}, "sunlight_absorbed_by_an_opaque_piece_percent": 28, "daylight_through_a_10_nm_film_percent": 24, "absorption_of_a_small_sphere_in_water_um2_per_um3": {"400 to 700 nm": 16, "700 to 1350 nm": 4.8}, "mean_interband_ε2_from_800_to_2500_nm": 35}, "ground_state": {"method": "r²SCAN", "program": "dft", "energy_above_hull_meV_per_atom": 51, "magnetic_order": "none"}, "notes_on_the_results": {"notes": ["With the transitions between bands, the lowest plasmon lies at 12.50 eV, where the mean ε₁ rises through zero and ε₂, with the free electrons' part, is 1.5.", "Up to 8 eV, the mean ε₂ of the transitions between bands has local peaks of 127 at 0.4 eV and 27 at 1.8 eV. It is already over 1 at 0.3 eV, the lowest energy that is looked at, so no onset is given. A clear window, in which it stays under 1 just above the plasmon, is looked for only where the plasmon lies under 5 eV.", "Between 0.5 and 5 eV, a small sphere of it in water absorbs with its most prominent peak at 1.63 eV, where its cross-section for each volume is 9.4 μm² per μm³ and ε is −6.6 + 18i. By 5 eV that cross-section has risen further, to 90. The sphere's plasmon needs ε₁ near −3.5 and a small ε₂."]}, "run_times": {"this_property": ["r²SCAN single point with independent-particle optics (6 atoms, 9×9×9 k-mesh, 83 bands, k·p interpolation between the k-points): 31 s on 4 vCPUs (AMD EPYC)."]}}